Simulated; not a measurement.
{"formula": "Mg2Al2Se4S", "space_group": "P-3m1", "property": "band gap under pressure", "method": {"name": "r²SCAN+rVV10, from cells of slightly less and more volume with the shape and atoms relaxed, at 0 K", "program": "dft", "known_error": "In our tests of r²SCAN on nine mostly stiff crystals without moments, the gap's dE/d ln V was on average 1.0 eV from the measured one and its dE/dP 7 meV per GPa, though a soft crystal's error per GPa can be many times that."}, "notes": ["Its molecules, chains or layers are only weakly bound to one another, so the modulus, and any slope per GPa, is rough.", "The remaining notes are on the crystal's structure and ground state.", "The gap in r²SCAN+rVV10 is typically 20 to 30% too narrow, by our tests."], "caution": "Some of these results are doubtful; see the notes after them.", "values": {"gap_slope_with_pressure_meV_per_GPa": null, "gap_slope_with_log_volume_eV": null, "least_direct_gap_slope_with_log_volume_eV": null, "hydrostatic_bulk_modulus_GPa": 38.0}, "structure": {"cell": {"a": 3.83, "c": 15.908}, "sites": [["Mg", "2d", "1/3", "2/3", 0.0931], ["Al", "2d", "1/3", "2/3", 0.673], ["Se", "2d", "1/3", "2/3", 0.3944], ["Se", "2d", "1/3", "2/3", 0.8165], ["S", "1a", 0, 0, 0]], "relaxed_in": "r²SCAN+rVV10", "starting_structure": "a calculated one, made by putting other elements into a structure from the Materials Project or the Crystallography Open Database and relaxing it with the learned potential PET-OMat"}, "ground_state": {"method": "r²SCAN+rVV10", "program": "dft", "energy_above_hull_meV_per_atom": 29, "band_gap_eV": 2.06, "magnetic_order": "none"}, "notes_on_the_results": {"notes": ["With 2% less and more volume (steps of 0.02 in ln V), and the shape and atoms relaxed, the pressure changes by +0.87 and −0.66 GPa, which is a bulk modulus of 38.0 GPa. Each 1% of volume changes a by 0.21% and c by 0.58%.", "The r²SCAN+rVV10 gap changes by +26 meV when squeezed and by −56 meV when stretched. Those make no single slope. The squeezed side alone gives a dE/d ln V of −1.32 eV and the stretched side −2.81, and neither counts as a result.", "The least direct gap changes by +67 meV when squeezed and by −56 meV when stretched. Those make no single slope. The squeezed side alone gives a dE/d ln V of −3.37 eV and the stretched side −2.81, and neither counts as a result."]}, "run_times": {"this_property": ["r²SCAN+rVV10 relaxation in a fixed cell, 7 runs (9 atoms, 225 k-points): from 9 s (3 steps) to 14 s (5 steps) on 16 vCPUs (AMD EPYC), summing to 74 s.", "r²SCAN+rVV10 single point with band energies, 3 runs (9 atoms, 72 k-points, bands at 33 k-points): 8 s each on 4 vCPUs (AMD EPYC), summing to 24 s.", "Together these used 21 vCPU-minutes."]}}